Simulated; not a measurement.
{"formula": "FeCoPt2", "space_group": "I4/mmm", "property": "relaxed structure and formation energy", "method": {"name": "r²SCAN", "program": "our DFT code", "known_error": "On magnetic metals in our tests, it missed measured formation enthalpies by 0.08 eV per atom and volumes by 2% on average. Its competing phases and elements may have used any of our builds. Put on one zero, their energies agreed within 0.13 meV per atom in nine of ten, but about one magnetic run in fifty ended in another state."}, "notes": ["A learned potential took the relaxation's first steps, and DFT finished it. No distortion of lower symmetry was looked for, except any that an order of spins or orbitals brings, so the crystal may be unstable against one.", "The values with spin–orbit coupling rest on a further run, with no atom moved and the spins started along c. All the others leave it out. In our tests on six compounds, our DFT code and VASP differed by 0.01 eV per atom on average in the coupling's effect on the formation energy.", "The hull is built from a list of measured and predicted phases of these elements, in the same method. Most of those were relaxed by a learned potential and then loosely by DFT, which in a few left the potential's cell as it was.", "In our tests the cohesive energies of 22 transition metals missed by 0.4 eV per atom on average, and a compound carries its elements' errors in proportion.", "The states at the Fermi level are averaged over about 0.1 eV.", "The formation energy is relative to ferromagnetic bcc Fe, ferromagnetic fcc Co (lower in r²SCAN than its usual form) and fcc Pt.", "r²SCAN puts the magnetic metals Cr, Fe and Co too low in energy beside many of their compounds, so one that has been made can seem unstable, most of all where that element is among its competing phases. In our tests, the formation energies of CoSb, Co₂P, Zr₂Co, HfCo₂, FeGe, FeSi and Cr₃Si lay about 0.1 to 0.2 eV per atom above measured ones, but those of Pt's alloys with Cr or Fe (CrPt₃, FePt, FePt₃ and Fe₃Pt) lay about as far below.", "r²SCAN can give a metal moments that are too large, or that the real one lacks, and can choose the wrong order."], "values": {"formation_energy_eV_per_atom": -0.293, "energy_above_hull_meV_per_atom": 0, "cohesive_energy_eV_per_atom": 5.48, "band_gap_eV": 0.0, "states_at_fermi_level_per_eV_per_atom": 0.43, "unenhanced_sommerfeld_coefficient_mJ_per_K2_per_mol_of_atoms": 1.02, "density_g_per_cm3": 15.35, "volume_Å3_per_atom": 13.66, "magnetic_order": "ferromagnetic", "kind_of_order_is_decided_in_this_method": true, "net_moment_μB_per_formula_unit": 5.99, "formation_energy_with_spin_orbit_eV_per_atom": -0.28, "band_gap_with_spin_orbit_eV": 0.0, "states_at_fermi_level_with_spin_orbit_per_eV_per_atom": 0.43, "dimensions_of_bonding": 3, "is_polar": false, "nearest_neighbours_Å": {"Co–Pt": 2.67, "Fe–Pt": 2.67}, "neighbours": {"Fe": "8 Pt at 2.67 Å and 4 Co at 2.71 Å [cuboctahedron]", "Co": "8 Pt at 2.67 Å and 4 Fe at 2.71 Å [cuboctahedron]", "Pt": "4 Fe at 2.67 Å, 4 Co at 2.67 Å and 4 Pt at 2.71 Å [cuboctahedron]"}, "shortest_distances_of_other_pairs_Å": {"Fe–Fe": 3.83, "Co–Co": 3.83}, "lowest_mixture_of_other_formulas": [{"formula": "Fe2CoPt5", "space_group": "Pbam", "share_of_atoms": 0.444, "formation_energy_eV_per_atom": -0.296, "structure_is_from": "Alexandria"}, {"formula": "Fe5CoPt6", "space_group": "Immm", "share_of_atoms": 0.333, "formation_energy_eV_per_atom": -0.324, "structure_is_from": "Alexandria"}, {"formula": "Co3Pt", "space_group": "P6_3/mmc", "share_of_atoms": 0.222, "formation_energy_eV_per_atom": -0.117, "structure_is_from": "the Materials Project"}], "energy_above_that_mixture_meV_per_atom": -28}, "structure": {"cell": {"a": 3.83, "c": 7.447}, "sites": [["Fe", "2a", 0, 0, 0], ["Co", "2b", 0, 0, 0.5], ["Pt", "4d", 0, 0.5, 0.25]], "relaxed_in": "r²SCAN", "before_relaxation": {"source": "a calculated one from the Alexandria database", "space_group": "I4/mmm", "cell": {"a": 3.836, "c": 7.509}, "sites": [["Fe", "2a", 0, 0, 0], ["Co", "2b", 0, 0, 0.5], ["Pt", "4d", 0, 0.5, 0.25]]}}, "notes_on_the_results": {"notes": ["Another structure of this formula, one from OQMD in space group P4/mmm, lies 1 meV per atom above the crystal, which counts as a tie, and has nearly the same volume."]}, "run_times": {"relaxation_and_ground_state": ["The learned potential PET-OMat, first guess at the structure, which DFT may not use (4 atoms): 9 s on 4 vCPUs (AMD EPYC).", "Our DFT code, r²SCAN single point, 13 runs: from 6 s (4 atoms, 144 k-points, spin-polarised) to 41 s (16 atoms, 200 k-points, spin-polarised, light settings) on 4 vCPUs (AMD EPYC), summing to 3.3 min.", "Our DFT code, r²SCAN single point, 5 runs (spin-polarised): from 17 s (16 atoms, 200 k-points, light settings) to 40 s (16 atoms, 972 k-points) on 16 vCPUs (AMD EPYC), summing to 2.0 min.", "Our DFT code, r²SCAN relaxation (4 atoms, 800 k-points, spin-polarised, 5 steps): 18 s on 4 vCPUs (AMD EPYC).", "Our DFT code, r²SCAN relaxation, 5 runs (spin-polarised): from 12 s (8 atoms, 384 k-points, 6 steps) to 22 s (16 atoms, 196 k-points, 5 steps) on 16 vCPUs (AMD EPYC), summing to 78 s.", "Our DFT code, r²SCAN single point (8 atoms, 400 k-points, spin-polarised, light settings): 38 s on 4 vCPUs (AMD EPYC).", "Our DFT code, r²SCAN single point with band energies (4 atoms, 3,888 k-points, bands at 301 k-points, spin-polarised): 16 s on 16 vCPUs (AMD EPYC).", "Our DFT code, r²SCAN single point with density of states (4 atoms, 15×15×15 k-mesh, spin-polarised): 15 s on 16 vCPUs (AMD EPYC).", "Our DFT code, r²SCAN+SOC single point with density of states (4 atoms, 15×15×15 k-mesh): 31 s on 16 vCPUs (AMD EPYC).", "Together these used 87 vCPU-minutes."]}}